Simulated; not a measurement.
{"formula": "RbNa3SnO4", "space_group": "I4_1/a", "property": "electric field gradients and quadrupole couplings", "method": {"name": "r²SCAN", "program": "dft", "known_error": "In our tests on 74 crystals, 83 quadrupole couplings of various elements lay typically 10% from the measured ones, and within 25% four times in five, though small ones can be far off."}, "notes": ["The gradients are for atoms at rest. Vzz is the tensor's principal value of largest size. A coupling is the size of eQVzz/h, for the isotope's tabulated quadrupole moment Q (Stone, IAEA, INDC(NDS)-0833, 2021). A site's number counts its element's sites in the structure's order.", "Spin–orbit coupling is left out, which can move the gradients at and beside Sn. In our tests it moved some heavy elements' by next to nothing, and Bi's in Bi₂Se₃ by over half.", "The remaining notes are on the crystal's structure and ground state.", "The gap in r²SCAN is typically 20 to 30% too narrow, by our tests."], "caution": "Some of these results are doubtful; see the notes after them.", "values": {"sites": {"Rb": {"Vzz_1e21_V_per_m2": -3.97, "asymmetry": 0.92, "isotope": "87Rb", "quadrupole_coupling_size_MHz": 12.8, "highest_NQR_line_MHz": 7.25}, "Na1": {"Vzz_1e21_V_per_m2": 1.59, "asymmetry": 0.54, "Vzz_axis": "at 89° to its shortest bond (to O)", "isotope": "23Na", "quadrupole_coupling_size_MHz": 4.01, "highest_NQR_line_MHz": 2.1}, "Na2": {"Vzz_1e21_V_per_m2": 1.83, "asymmetry": 0.42, "Vzz_axis": "at 90° to its shortest bond (to O)", "isotope": "23Na", "quadrupole_coupling_size_MHz": 4.6, "highest_NQR_line_MHz": 2.37}, "Na3": {"Vzz_1e21_V_per_m2": 1.07, "asymmetry": 0.46, "Vzz_axis": "towards a neighbouring O", "isotope": "23Na", "quadrupole_coupling_size_MHz": 2.69, "highest_NQR_line_MHz": 1.39}, "Sn": {"Vzz_1e21_V_per_m2": 3.92, "asymmetry": 0.67}, "O1": {"Vzz_1e21_V_per_m2": 8.51, "asymmetry": 0.1, "isotope": "17O", "quadrupole_coupling_size_MHz": 5.27, "highest_NQR_line_MHz": 1.58}, "O2": {"Vzz_1e21_V_per_m2": 8.8, "asymmetry": 0.05, "isotope": "17O", "quadrupole_coupling_size_MHz": 5.45, "highest_NQR_line_MHz": 1.63}, "O3": {"Vzz_1e21_V_per_m2": 7.42, "asymmetry": 0.12, "isotope": "17O", "quadrupole_coupling_size_MHz": 4.59, "highest_NQR_line_MHz": 1.37}, "O4": {"Vzz_1e21_V_per_m2": 9.06, "asymmetry": 0.07, "isotope": "17O", "quadrupole_coupling_size_MHz": 5.61, "highest_NQR_line_MHz": 1.68}}}, "structure": {"origin_choice": 2, "cell": {"a": 12.742, "c": 15.06}, "sites": [["Rb", "16f", 0.229, 0.0128, 0.4148], ["Na", "16f", 0.0034, 0.1132, 0.3199], ["Na", "16f", 0.0215, 0.0913, 0.0573], ["Na", "16f", 0.0307, 0.0895, 0.5643], ["Sn", "16f", 0.0371, 0.0743, 0.8047], ["O", "16f", 0.0396, 0.4006, 0.916], ["O", "16f", 0.0541, 0.4247, 0.6993], ["O", "16f", 0.0806, 0.4261, 0.1854], ["O", "16f", 0.0889, 0.4143, 0.451]], "relaxed_in": "r²SCAN", "starting_structure": "a measured one from the Crystallography Open Database"}, "ground_state": {"method": "r²SCAN", "program": "dft", "energy_above_hull_meV_per_atom": 8, "magnetic_order": "none"}, "notes_on_the_results": {"notes": ["Where the asymmetry is near 1, Vzz's sign and axis say little."]}, "run_times": {"this_property": ["r²SCAN single point with electric field gradients (72 atoms, 32 k-points): 53 s on 16 vCPUs (Intel Xeon)."]}}